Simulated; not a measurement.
{"formula": "BaNiRuAs2", "space_group": "I-4m2", "property": "electric field gradients and quadrupole couplings", "method": {"name": "r²SCAN", "program": "our DFT code", "known_error": "In our tests on 74 crystals, none a known magnet or with a U, 83 quadrupole couplings lay typically 10% from the measured ones, but small ones can be far off, and in four salts with nearly degenerate d orbitals Fe's Mössbauer splittings were mostly 1.6 to 3 times too large."}, "notes": ["The gradients are for atoms at rest. Vzz is the tensor's principal value of largest size. A coupling is the size of eQVzz/h, for the isotope's tabulated quadrupole moment Q (Stone, IAEA, INDC(NDS)-0833, 2021).", "The gradient at Ni is less sure than the known error says. In our repeats of gradients over 0.3 × 10²¹ V/m² that passed our other checks, our DFT code's and VASP's sizes differed by over a quarter at 17 of 48 sites of Ni and 12 of 44 of Ir, against 4% of all others.", "The gradients are those of the magnetic state, whose order, uneven filling of the orbitals or slight distortion can give a site a gradient or an asymmetry that the structure's symmetry forbids. Where it makes a site's atoms differ, the largest is given. An NQR line leaves out the hyperfine field of that order, which would split it."], "caution": "Some of these results are doubtful; see the notes after them.", "structure": {"cell": {"a": 3.992, "c": 12.989}, "sites": [["Ba", "2a", 0, 0, 0], ["Ni", "2c", 0, 0.5, 0.25], ["Ru", "2d", 0, 0.5, 0.75], ["As", "4e", 0, 0, 0.3516]], "relaxed_in": "r²SCAN", "starting_structure": "a calculated one, made by putting other elements into a structure from the Materials Project or the Crystallography Open Database and relaxing it with the learned potential PET-OMat"}, "values": {"sites": {"Ba": {"Vzz_1e21_V_per_m2": -8.56, "asymmetry": 0.0, "isotope": "137Ba", "quadrupole_coupling_size_MHz": 48.9, "highest_NQR_line_MHz": 24.4}, "Ni": {"Vzz_1e21_V_per_m2": 0.03}, "Ru": {"Vzz_1e21_V_per_m2": -1.5, "asymmetry": 0.0, "isotope": "101Ru", "quadrupole_coupling_size_MHz": 16.7, "highest_NQR_line_MHz": 5.02}, "As": {"Vzz_1e21_V_per_m2": 3.95, "asymmetry": 0.22, "Vzz_axis": "at right angles to c", "isotope": "75As", "quadrupole_coupling_size_MHz": 29.7, "highest_NQR_line_MHz": 15.0}}}, "ground_state": {"method": "r²SCAN", "program": "our DFT code", "energy_above_hull_meV_per_atom": 38, "magnetic_order": "ferromagnetic", "kind_of_order_is_decided_in_this_method": false}, "notes_on_the_results": {"notes": ["By Löwdin's projections, As's p orbital along the axis of Vzz holds 1.25 electrons, and the two across it 1.22 each on average. These counts move charge from anions to cations, so they compare only between sites with like neighbours, and to about 0.03 electron. In our tests an imbalance of under 0.2 electron followed the gradient poorly.", "At Ba, Ni and Ru, a coarser mesh of k-points may change the gradient by up to a quarter, or by 0.04 × 10²¹ V/m² where it is small.", "At Ni the asymmetry comes out as 0.00, and 61Ni's coupling and highest NQR line as 0.121 and 0.061 MHz. Only Vzz is given as a value, and it shows only that the gradient is near zero, since in a metal so small a one may be mostly the k-mesh's noise.", "The remaining notes are on the crystal's structure and ground state.", "The magnetic order is undecided, since the lowest states are too close to rank with confidence. DFT often gives a metal weak moments that the real one lacks, so this one's may not be real."]}, "run_times": {"this_property": ["Our DFT code, r²SCAN single point with electric field gradients (5 atoms, 3,969 k-points, spin-polarised): 60 s on 16 vCPUs (AMD EPYC).", "Our DFT code, r²SCAN single point with electric field gradients (5 atoms, 1,944 k-points, spin-polarised): 75 s on 4 vCPUs (AMD EPYC).", "Our DFT code, r²SCAN single point (5 atoms, 864 k-points, spin-polarised): 62 s on 4 vCPUs (AMD EPYC).", "Together these used 25 vCPU-minutes."]}}